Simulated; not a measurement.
{"formula": "In2Ge2O7", "space_group": "Fd-3m", "property": "point defect", "of": {"defect": "Sb on Ge's site"}, "method": {"name": "HSE06 supercell at one k-point, with the atoms held where r²SCAN left them after a search in PBEsol, and corrected for its size", "program": "VASP 6.6.1, with our DFT code for the band gap and the permittivities, and pydefect 0.10.1 for the correction", "known_error": "Twenty donors' levels were 0.13 eV from measured ones on average, but the eight deeper than 0.1 eV were 0.3 off and the worst 1.2."}, "notes": ["Charges from +1 to −1 were calculated, in a supercell of 88 atoms whose images lie 9.7 Å apart. There, at one mean-value k-point, away from Γ, VASP relaxed nine defect structures with PBEsol, and then, with r²SCAN, the best at each charge that the defect held. A relaxation stops, often at its first step in the second functional, once it is predicted to gain under 4 meV more in the first or 8 meV in the second, and that gain is counted. One that runs out of steps may have up to 50 meV left. The size correction (after Kumagai and Oba) uses a static permittivity of 19.8.", "Only the nearest neighbours are listed, so longer bonds may be left out.", "The remaining notes are on the crystal's structure and ground state.", "The gap of an oxide of Zn, Cd, In or tetravalent Sn in r²SCAN is often half the real one."], "caution": "Some of these results are doubtful; see the notes after them.", "values": {"host_band_gap_eV": 3.09, "stable_charges": [1, 0], "further_charges_may_be_stable": true, "transition_levels": [{"charges": "+1/0", "above_valence_band_eV": 3.09, "below_conduction_band_eV": 0.0, "kind": "shallow donor"}]}, "structure": {"origin_choice": 2, "cell": {"a": 9.738}, "sites": [["In", "16c", 0, 0, 0], ["Ge", "16d", 0.5, 0.5, 0.5], ["O", "8a", 0.125, 0.125, 0.125], ["O", "48f", 0.4214, 0.125, 0.125]], "relaxed_in": "r²SCAN", "starting_structure": "a calculated one from the Materials Project"}, "ground_state": {"method": "r²SCAN", "program": "our DFT code", "energy_above_hull_meV_per_atom": 0, "magnetic_order": "none"}, "notes_on_the_results": {"notes": ["VASP then ran HSE06 on two of the defect's structures and on the perfect cell, with the atoms held. Those are the states that were stable in r²SCAN or might become so, and the hybrid hasn't tested any other charge. The valence-band top is the perfect cell's highest level, moved by r²SCAN's step from its k-point to the true top, and the gap of 3.1 eV is HSE06's by our DFT code.", "As the Fermi level rises through the gap, the defect's charge goes from +1 to 0. (+1/0) is shallow: no deeper state of its electron was found, and a hydrogen-like model with a calculated band mass of 0.23 free-electron masses binds it by under 0.01 eV. No negative state was found to be stable in the gap.", "Counting from the valence-band top, the study from r²SCAN's energies, in the same gap, has (+1/0) shallow, under 0.01 eV from the conduction-band bottom by a hydrogen-like model.", "At a charge of +1, it has 6 O at 1.95 Å, where Ge had 6 O at 1.88 Å.", "In HSE06 some of the charge is in a band at a charge of 0, so that state is left out.", "At a charge of −1 the extra electrons spread widely from each of the search's usual starting structures that settled in PBEsol, whose conduction band lies too low. So three distorted starting structures were relaxed again at a k-point where that band lies 1.35 eV higher. None gave a settled structure with those electrons localised in the gap. A DX centre isn't ruled out.", "These further numbers aren't settled. A state at a charge of 0 isn't counted, since some of the charge is in a band. If it is counted, then by HSE06's own states, at +1 and 0, (+1/0) lies 0.77 eV inside the conduction band. The energy of so spread an electron depends on the cell. At its one k-point, the perfect crystal's lowest empty level lies 0.97 eV above the conduction-band bottom, and the electron gains up to 0.14 eV by exchange with itself.", "A shallow level's depth isn't the hybrid's own, since the model takes its mass and permittivity from the study in r²SCAN. HSE06 often makes so wide a gap too narrow, by a few tenths of an eV or, in the widest, by over 2 eV, so levels may lie further from one edge or both than is given, and one just inside the true gap may be missed."]}, "run_times": {"this_property": ["Our DFT code, r²SCAN single point (22 atoms, 4×4×4 k-mesh): 5 s on 4 vCPUs (AMD EPYC 9R45).", "Our DFT code, HSE06 single point with band energies (22 atoms, 4×4×4 k-mesh, bands at 1 k-point): 37 s on 16 vCPUs (AMD EPYC).", "Our DFT code, r²SCAN single point with band energies (22 atoms, 5×5×5 k-mesh, bands at 4 k-points): 7 s on 4 vCPUs (AMD EPYC 9R45).", "Our DFT code, r²SCAN DFPT Γ-point phonons, permittivity and Born charges with their ground state (22 atoms, 4×4×4 k-mesh, further k-points of its own for the field's response): 2.2 min on 4 vCPUs (Intel Xeon).", "pydefect, finite-size charge corrections, 10 runs: 2 to 3 s each on 4 vCPUs (AMD EPYC), summing to 24 s.", "Its runs, timed or not, include those on the perfect crystal, and the semilocal search for the defect's structures."]}}